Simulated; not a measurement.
{"formula": "MgGe2Se3", "space_group": "Immm", "property": "orbital make-up of the electronic states", "method": {"name": "r²SCAN, with Löwdin's projections of the states", "program": "our DFT code", "known_error": "In our tests on 61 crystals, our DFT code and VASP agreed within 0.05 eV on a centre and 1 point on a share nine times in ten, but another choice of orbitals often changes a share by 10 to 60% of itself, and typically moves a centre by 0.1 eV, or by 0.3 for an early metal's d and 0.7 for a metal's p."}, "notes": ["Our DFT code projects the states on free atoms' orbitals, made orthogonal by Löwdin's method, and our own script averages over energy, so counts and shares are approximate.", "A shell's centre is the mean energy of the middle 80% of its filled states, over all its element's atoms, and its marks are the means around their 10% and 90% points. Its count includes its share of the bonds, so a formally empty shell has one too.", "Energies are from the valence-band top, and states are counted down to −17 eV. A shell may have gaps between its marks, so its centre is a mean and needn't be a level. Weight in a distant band can pull a mark far out, and the centre too.", "The shares of the highest filled and the lowest empty state are means over any states that are degenerate with them. Those within 0.3 eV can differ, since a flatter band nearby can outweigh that state.", "The rest of the states lies in shells that aren't named, such as most elements' outer s, or in no orbital, as between the atoms. Most metals' empty p shells aren't projected on, so their neighbours' counts and shares take in part of that weight.", "These states are calculated without spin–orbit coupling, which would split Se 4p."], "structure": {"cell": {"a": 3.962, "b": 5.588, "c": 11.849}, "sites": [["Mg", "2a", 0, 0, 0], ["Ge", "4i", 0, 0, 0.335], ["Se", "2d", 0.5, 0, 0.5], ["Se", "4j", 0.5, 0, 0.1613]], "relaxed_in": "r²SCAN", "starting_structure": "a calculated one from the Alexandria database"}, "values": {"filled_shells": {"Ge 4s": {"electrons_per_atom": 1.9, "centre_eV": -7.39, "lower_mark_eV": -11.0, "upper_mark_eV": -1.3}, "Ge 4p": {"electrons_per_atom": 1.9, "centre_eV": null, "lower_mark_eV": null, "upper_mark_eV": -2.0}, "Se 4p": {"electrons_per_atom": 4.7, "centre_eV": -3.48, "lower_mark_eV": -6.7, "upper_mark_eV": -1.5}}, "shares_within_0.3_eV_of_the_valence_band_top_percent": {"Se 4p": 55, "Ge 4s": 27, "Ge 4p": 12, "the rest": 6}, "shares_within_0.3_eV_of_the_conduction_band_bottom_percent": {"Ge 4p": 74, "Se 4p": 5, "Ge 4s": 1, "the rest": 20}, "shares_of_the_highest_filled_state_percent": {"Se 4p": 58, "Ge 4s": 30, "Ge 4p": 5, "the rest": 7}, "shares_of_the_lowest_empty_state_percent": {"Ge 4p": 80, "Se 4p": 1, "the rest": 19}}, "ground_state": {"method": "r²SCAN", "program": "our DFT code", "energy_above_hull_meV_per_atom": 106, "magnetic_order": "none"}, "notes_on_the_results": {"notes": ["Part of Ge 4p lies far down, among the s bands, which pull its lower mark down to −13.5 eV, and can pull its centre too, which comes out at −5.03 eV, so neither is given as a value.", "The remaining notes are on the crystal's structure and ground state.", "At its size, the gap in r²SCAN is typically 20 to 40% too narrow, by our tests, and can be under half the real one."]}, "run_times": {"this_property": ["Our DFT code, r²SCAN single point with density of states (6 atoms, 8×8×8 k-mesh, 15×15×15 k-mesh for the density of states): 20 s on 16 vCPUs (AMD EPYC)."]}}